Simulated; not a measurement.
{"formula": "Cu3SbS4", "space_group": "Pmn2_1", "property": "effective masses", "method": {"name": "HSE06 with spin–orbit coupling and without phonons, as the bare bands' conductivity masses, averaged over each edge's carriers at 300 K", "program": "dft"}, "notes": ["The remaining notes are on the crystal's structure and ground state.", "A real form can lie above another if it is made at high pressure or temperature. DFT can also misrank two forms, as r²SCAN puts rutile above anatase, and hcp Co above bcc.", "r²SCAN puts Cu's and Ag's filled d levels too high, so such a compound's gap is typically 0.6 to 1.1 eV too narrow, and can close."], "caution": "Some of these results are doubtful; see the notes after them.", "values": {"electron_mass_mₑ": 0.14, "electron_mass_in_the_lightest_direction_mₑ": 0.13, "electron_mass_in_the_heaviest_direction_mₑ": 0.15, "electron_density_of_states_mass_mₑ": 0.12, "effective_density_of_conduction_states_at_300_K_per_cm3": 1.1e+18, "hole_mass_mₑ": 1.1, "hole_mass_in_the_lightest_direction_mₑ": 0.89, "hole_mass_in_the_heaviest_direction_mₑ": 1.3, "hole_density_of_states_mass_mₑ": 1.2, "effective_density_of_valence_states_at_300_K_per_cm3": 3.4e+19}, "structure": {"cell": {"a": 7.551, "b": 6.544, "c": 6.265}, "sites": [["Cu", "2a", 0, 0.1664, 0], ["Cu", "4b", 0.2514, 0.3317, 0.499], ["Sb", "2a", 0, 0.8332, 0.5025], ["S", "2a", 0, 0.1802, 0.6355], ["S", "2a", 0, 0.8324, 0.1144], ["S", "4b", 0.2388, 0.3429, 0.1351]], "relaxed_in": "r²SCAN", "starting_structure": "a calculated one from the Materials Project"}, "ground_state": {"method": "r²SCAN", "program": "dft", "energy_above_hull_meV_per_atom": 21, "magnetic_order": "none"}, "notes_on_the_results": {"notes": ["Electrons at 300 K, from the DFT code's levels in HSE06, with spin–orbit coupling. The sums are on a k-mesh of 53,760 points, which is filled where there are carriers. HSE06's levels were found at 103 distinct points, and give a gap of 0.48 eV. The electrons lie in one valley at Γ.", "Over all their valleys, the conductivity mass is 0.13 mₑ along c, 0.14 along a and 0.15 along b, with a harmonic mean of 0.14. The density-of-states mass is 0.12 mₑ, and so the complexity factor is 0.8, which is that mass over the conductivity mass's harmonic mean in all three directions, both unrounded, to the power 3/2. Among the calculated states within 0.1 eV of the edge, the next band lies at least 0.30 eV higher at the same wavevector.", "By our limits, HSE06 was made self-consistent on a thinned k-mesh here. In our tests such a mesh left light masses up to 7% off where the direct gap was under 0.8 eV.", "The least direct gap is only 0.48 eV. Light masses often go nearly as that gap, and then share HSE06's error in it. Their mean at 300 K can be well above the mass at the edge itself.", "Holes at 300 K, from the DFT code's levels in HSE06, with spin–orbit coupling. The sums are on a k-mesh of 9,600 points, which is filled where there are carriers. HSE06's levels were found at 299 distinct points, and give a gap of 0.48 eV. The holes lie in one valley at Γ.", "Over all their valleys, the conductivity mass is 0.89 mₑ along a, 1.08 along b and 1.25 along c, with a harmonic mean of 1.05. The density-of-states mass is 1.22 mₑ, and so the complexity factor is 1.3, which is that mass over the conductivity mass's harmonic mean in all three directions, both unrounded, to the power 3/2. Among the calculated states within 0.1 eV of the edge, the next band lies at least 0.02 eV lower at the same wavevector.", "These values aren't quite converged: between two k-meshes the masses differ by up to 6%, and the complexity factors by up to 6%.", "The remaining notes are on the crystal's structure and ground state.", "Another structure of this formula, a measured one (COD 9011133) in space group I-42m, lies 7 meV per atom below the crystal."], "on_the_method": {"known_error": "We have no test on so narrow a gap, and in our tests on 15 crystals without moments and with gaps over 1 eV, HSE06's electron masses were typically 10% from the measured ones, while holes' are less sure."}}, "run_times": {"this_property": ["HSE06 single point with band energies, 2 runs (16 atoms, 54 k-points, bands at 4 k-points): 4.3 min each on 16 vCPUs (AMD EPYC).", "HSE06 single point (16 atoms, 54 k-points): 2.3 min on 16 vCPUs (AMD EPYC).", "r²SCAN single point with band energies, 2 runs (16 atoms, 24 k-points, bands at 37 k-points): 31 to 32 s each on 4 vCPUs (AMD EPYC).", "HSE06+SOC single point with band energies, 61 runs (16 atoms, 36 k-points): from 5.9 min (bands at 3 k-points) to 33 min (bands at 8 k-points) on 32 vCPUs, summing to 15 h.", "Together these used 469 vCPU-hours."]}}